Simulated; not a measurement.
{"formula": "Ba2SeS6", "space_group": "P-1", "property": "orbital make-up of the electronic states", "method": {"name": "r²SCAN+rVV10, with Löwdin's projections of the states", "program": "our DFT code", "known_error": "In our tests on 61 crystals, our DFT code and VASP agreed within 0.05 eV on a centre and 1 point on a share nine times in ten, but another choice of orbitals often changes a share by 10 to 60% of itself, and typically moves a centre by 0.1 eV, or by 0.3 for an early metal's d and 0.7 for a metal's p."}, "notes": ["Our DFT code projects the states on free atoms' orbitals, made orthogonal by Löwdin's method, and our own script averages over energy, so counts and shares are approximate.", "A shell's centre is the mean energy of the middle 80% of its filled states, over all its element's atoms, and its marks are the means around their 10% and 90% points. Its count includes its share of the bonds, so a formally empty shell has one too.", "Energies are from the valence-band top, and states are counted down to −17 eV. A shell may have gaps between its marks, so its centre is a mean and needn't be a level. Weight in a distant band can pull a mark far out, and the centre too.", "The shares of the highest filled and the lowest empty state are means over any states that are degenerate with them. Those within 0.3 eV can differ, since a flatter band nearby can outweigh that state.", "The rest of the states lies in shells that aren't named, such as most elements' outer s, or in no orbital, as between the atoms. Most metals' empty p shells aren't projected on, so their neighbours' counts and shares take in part of that weight.", "The empty d shell of Ba is projected on for the shares, and not for the counts.", "The d shell of Ba is wide enough to take in part of the neighbours' states, so its weight in the filled states can be too high.", "These states are calculated without spin–orbit coupling, which would split Ba 5p and Se 4p.", "The remaining notes are on the crystal's structure and ground state.", "The gap in r²SCAN+rVV10 is typically 20 to 30% too narrow, by our tests."], "structure": {"cell": {"a": 6.223, "b": 8.821, "c": 9.433, "alpha": 76.45, "beta": 87.3, "gamma": 80.09}, "sites": [["Ba", "2i", 0.2417, 0.2675, 0.0416], ["Ba", "2i", 0.2467, 0.7614, 0.5651], ["Se", "2i", 0.3657, 0.8537, 0.1842], ["S", "2i", 0.0192, 0.5, 0.2444], ["S", "2i", 0.1949, 0.8667, 0.9771], ["S", "2i", 0.2428, 0.2635, 0.5337], ["S", "2i", 0.2654, 0.1131, 0.3908], ["S", "2i", 0.2657, 0.4841, 0.3862], ["S", "2i", 0.2954, 0.6598, 0.905]], "relaxed_in": "r²SCAN+rVV10", "starting_structure": "a calculated one from the Alexandria database"}, "values": {"filled_shells": {"Ba 5p": {"electrons_per_atom": 6.0, "centre_eV": -12.9, "lower_mark_eV": -13.4, "upper_mark_eV": -12.1}, "Se 4p": {"electrons_per_atom": 4.6, "centre_eV": -2.15, "lower_mark_eV": -5.9, "upper_mark_eV": -0.5}, "S 3p": {"electrons_per_atom": 4.4, "centre_eV": -3.59, "lower_mark_eV": -8.0, "upper_mark_eV": -1.0}}, "shares_within_0.3_eV_of_the_valence_band_top_percent": {"S 3p": 57, "Se 4p": 32, "Ba 5d": 6, "the rest": 5}, "shares_within_0.3_eV_of_the_conduction_band_bottom_percent": {"S 3p": 52, "Ba 5d": 16, "Se 4p": 12, "the rest": 21}, "shares_of_the_highest_filled_state_percent": {"S 3p": 63, "Se 4p": 30, "Ba 5d": 3, "the rest": 3}, "shares_of_the_lowest_empty_state_percent": {"S 3p": 52, "Ba 5d": 17, "Se 4p": 9, "the rest": 22}}, "ground_state": {"method": "r²SCAN+rVV10", "program": "our DFT code", "energy_above_hull_meV_per_atom": 109, "magnetic_order": "none"}, "notes_on_the_results": {"notes": ["The highest energy at which Ba 5p holds most of the states is −12.24 eV, with no empty range between that and the next filled states."]}, "run_times": {"this_property": ["Our DFT code, r²SCAN+rVV10 single point with density of states, 2 runs (18 atoms, 36 k-points, 378-point k-mesh for the density of states): 65 to 75 s each on 16 vCPUs (AMD EPYC).", "Of these, the runs added for the analysis of the shells (methods run: r²SCAN+rVV10) used 17 vCPU-minutes.", "Of these, the runs added for the analysis of the band edges (methods run: r²SCAN+rVV10) used 20 vCPU-minutes.", "A calculation may also rest on runs that weren't added for it."]}}